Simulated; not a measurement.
{"step": "Al(N(CH3)2)3* → Al(N(CH3)2)2* + N(CH3)2*", "covered_by": "F*, 22 in the cell, or 12.4 a nm²", "face": "RhAl(110)", "about": "Part of a network of reactions for the thermal atomic layer deposition of RhAl on itself. The slab was cut from the crystal at rev-vdW-DF2's lattice (a = 2.990 Å), and is 6.4 Å thick, with its lowest 50% of atoms held and Al and Rh outermost. In rev-vdW-DF2 it had the lowest surface energy of 8 endings of 5 low-index faces that aren't polar, each in its smallest cell, at chemical potentials midway between those of the film's equilibria with its two neighbouring solids. In rev-vdW-DF2's tests of this slab with Cl, CO and an adatom, a finer k-mesh than the energies' moved an energy of adsorption by up to 0.04 eV (2.3%), a wider cell (where the site was the same) by 0.009 eV (0.5%), and more held layers by 0.06 eV (3.7%), where the percentages are of those energies' mean size.", "method": "Plane-wave PAW DFT in our DFT code. rev-vdW-DF2 made the structures and vibrations, from starts that learned potentials proposed, and r²SCAN+rVV10, optB88-vdW and RPBE are single points on those structures. optB88-vdW is close kin to rev-vdW-DF2, so their agreement shows little. RPBE has no dispersion, so it binds large fragments too weakly, to the slab and to each other. A star marks what is adsorbed. Energies are electronic, with no zero-point energy unless they say so. PET-MAD ran with D3 dispersion. The slab is Al56Rh56, with its lowest 56 atoms held, in a cell of 1.77 nm² by 25 Å, with a dipole correction. Its k-mesh is 2×2 shifted for structures and 2×2 shifted for energies, which are extrapolated from a Gaussian smearing of 0.2 eV. Each energy had a search for lower electronic states. rev-vdW-DF2's also tested for a magnet, and the other methods have spin only where it found one. In a bond or a structure the slab's atoms are marked (s) and the layer's (l), and z is from the slab's highest atom under the layer alone. Atoms count as bonded within 1.22 times the sum of their covalent radii plus 0.1 Å, and hollows of different stacking aren't told apart. Wavenumbers are with the slab held still, so by the reduced mass the stretch of a bond to one of its atoms is too low, by up to about half where that atom is much the lighter. The layer is held still too, so the stretch of a heavy atom's bond to one of its light atoms can be several times too low. The layer's copies are spectators, and whatever the equation names is added to them. Every structure has that same count, which stay whole on the slab but are arranged anew, and its energy is taken against the layer alone, as its own search arranged it, which needn't be the lowest way. What is added can squeeze the spectators into the rest of a small cell, which can cost more than on a wide face at this coverage. Only a metal atom that is added, bare or in a complex, may bond to spectators, and not if one of its ligands is their like. Any other bond to one counts as another species, and so as another step. Whether such a layer would form, or last at a process's temperature, isn't tested here. Each reactant and product is at its lowest found, in a cell of its own with the whole layer. But Al(N(CH3)2)3* was sought by landing the free molecule, so a lower form may lie behind a barrier. A path may pass through such a form, and the values still count from the given one.", "the_layer_alone_in_rev-vdW-DF2": {"copies_by_their_bonds": {"F to 2 Al": 10, "F to 1 Al": 6, "F to 1 Al and 1 Rh": 4, "F to 2 Al and 1 Rh": 2}, "it_rebuilds_the_face": "It moves atoms of the slab by up to about 1.8 Å."}, "search": "The learned potential PET-MAD began 18 scans and 40 guesses with the bonds half made, tried tops in 64 further arrangements of the spectators, and refined the lowest. DFT tried 3 of its lowest paths, and a lower one may exist. Moves between sites, of the spectators too, are taken to be faster than the step.", "known_errors": ["Against 15 barriers of small molecules on Ru, Rh, Ir and NiAl, derived from measurements (three are those of functionals that match molecular beams, one of them RPBE), the mean absolute error was 0.41 eV (46% of the mean size) in rev-vdW-DF2, 0.50 (55%) in r²SCAN+rVV10, 0.35 (39%) in optB88-vdW and 0.16 (18%) in RPBE. On average rev-vdW-DF2 put the 7 from the gas 0.56 eV (77%) too low, the 5 splittings on the surface 0.29 eV (31%) too low and the 3 recombinations 0.28 eV (22%) too high. In rev-vdW-DF2, 29 differences between them of over 0.2 eV (0.87 on average) were 58% off, and 86% had the right sign. So rev-vdW-DF2 missed our pass mark (0.2 eV and 25%, with differences under 50% off and 85% right in sign). RPBE met it. Trends between faces are barely tested. No measured case had a halogen, a precursor or a large ligand, or was on Mo or a silicide.", "In all 26 whole reactions that were checked against tabulated enthalpies (of metal halides, carbonyls and RuO₄), all four methods put the way from the gaseous precursor to the film too far uphill, by a mean 1.6 to 1.9 eV a molecule (47% to 57% of the mean size). Their spread doesn't show this error, and how it's shared among the steps is unknown.", "That check is of clean faces. Among spectators only two values were checked, water's binding among O on Ru and CO's barrier to burning among O on Rh (with 0.44 of a layer, against the measured 0.5), and the mean absolute error was 0.18 eV (20% of the mean size) in rev-vdW-DF2, 0.33 (37%) in r²SCAN+rVV10, 0.18 (21%) in optB88-vdW and 0.27 (30%) in RPBE. These are too few for a pass.", "A lower arrangement may exist. A fragment that is no step's reactant has seldom had such a start.", "Of 161 random states and tops on covered faces, a search twice as long from another seed found one lower by over 0.1 eV for 29 (18%), by 1.12 eV at most, and only a higher one for 25. It found one for 1 of the 2 that had none.", "In 14 random cases with no spin in the narrower cells, VASP's r²SCAN+rVV10 gave the saddles' heights over their two ends within 0.008 eV of this program's on average (1.0% of their mean size), and 0.04 eV at worst."], "outcome": "The top is a saddle that was converged on DFT's forces, with a negative curvature along its mode. DFT relaxations from its two sides gave the structures before and after it. Those could stop at 0.05 eV/Å, so either may be a shelf and no true minimum.", "top_above_the_reactants_eV": {"covered": {"rev-vdW-DF2": 0.21, "r²SCAN+rVV10": 0.37, "optB88-vdW": 0.35, "RPBE": 0.21, "range": "0.16 eV, 56% of their mean size (0.16 eV without RPBE)"}, "clean": {"rev-vdW-DF2": 0.59, "r²SCAN+rVV10": 0.61, "optB88-vdW": 0.61, "RPBE": 0.45}}, "top_above_the_free_molecule_eV": {"covered": {"rev-vdW-DF2": -2.38, "r²SCAN+rVV10": -2.58, "optB88-vdW": -3.0, "RPBE": -0.16, "range": "2.84 eV, 140% of their mean size (0.62 eV without RPBE)", "signs": "agree"}, "clean": {"rev-vdW-DF2": -2.1, "r²SCAN+rVV10": -2.29, "optB88-vdW": -2.24, "RPBE": -0.38}}, "rise_of_the_top_from_the_clean_face_eV": {"rev-vdW-DF2": -0.27, "r²SCAN+rVV10": -0.29, "optB88-vdW": -0.76, "RPBE": 0.23, "range": "0.99 eV, 255% of their mean size (0.49 eV without RPBE)", "signs": "differ, but only by RPBE's"}, "entrance": "PET-MAD pressed the molecule through the layer onto the slab and lifted it off in several ways, and DFT relaxed only the highest point of the lowest one or two, with the height of its centre held and springs that keep its bonds from stretching far, which can raise it. A point whose layer then moved by over 0.8 Å is passed over, so the easiest way in may be lower. It lay 2.8 Å from the slab, and at -1.39 eV against the free molecule in rev-vdW-DF2. So no clear barrier over the gas was seen, but the potential may hide one further in. In rev-vdW-DF2 it takes 2.2 eV/Å to hold it there, so it's on a steep slope, and the top lies elsewhere. The layer moved by up to 0.7 Å in that relaxation, so a point further in may lie higher.", "rates": {"about": "By transition-state theory, at kT/h over the highest in free energy of the top and the two sides, with no tunnelling, diffusion or count of equivalent paths. Where two fragments meet, a constant is per site, and is to be multiplied by both coverages. The adsorbate's atoms vibrate harmonically on a rigid slab, with imaginary modes and those under 50 cm⁻¹ raised to that, which understates the entropy of what is loosely bound. They leave out the layer's own vibrations and the entropy of its arrangements. The products apart have no energy here, so no rise to them is counted.", "°C": [200, 300, 400], "forward": {"rev-vdW-DF2_zero_point_change_to_the_top_eV": -0.03, "rev-vdW-DF2_prefactor_over_the_top_at_300_°C_per_s": "1.6e+12", "log10_rate_constant_per_s": {"rev-vdW-DF2": [10.2, 10.6, 10.9], "r²SCAN+rVV10": [8.6, 9.2, 9.7], "optB88-vdW": [8.8, 9.4, 9.8], "RPBE": [10.2, 10.6, 10.8], "range": [1.6, 1.4, 1.2], "range_without_RPBE": [1.6, 1.4, 1.2]}}, "from_the_gas": {"about": "Of an ideal gas that is trapped at every collision, and then either leaves or takes this step, on 15 sites a nm². It assumes a free way to where the path begins, which may be a ready hole in the layer, so the real chance may be orders of magnitude lower.", "collisions_per_site_and_s_at_10_Pa": [6400.0, 5800.0, 5400.0], "log10_chance_per_collision_if_the_way_in_is_free": {"rev-vdW-DF2": [0.0, 0.0, 0.0], "r²SCAN+rVV10": [0.0, 0.0, 0.0], "optB88-vdW": [0.0, 0.0, 0.0], "RPBE": [-7.6, -7.6, -7.6], "range": [7.6, 7.6, 7.6], "range_without_RPBE": [0.0, 0.0, 0.0]}}}, "in_rev-vdW-DF2": {"apart": {"Al(N(CH3)2)3*": "N to 1 Al (×2); Al to a spectator's F"}, "along_the_path": {"before": {"eV_against_the_top_on_the_structures_mesh": -0.04, "parting_Al1–N15_Å": 2.14, "bonded": "Al to 2 Al and 1 Rh; N to 1 Al (×2); Al to a spectator's F"}, "top": {"eV_against_the_top_on_the_structures_mesh": 0.0, "parting_Al1–N15_Å": 2.52, "bonded": "Al to 2 Al and 1 Rh; N to 1 Al (×2); Al to a spectator's F"}, "after": {"eV_against_the_top_on_the_structures_mesh": -0.11, "parting_Al1–N15_Å": 3.38, "bonded": "Al to 2 Al and 1 Rh; N to 1 Al (×2); Al to a spectator's F"}}, "at_the_top": {"bonds_to_the_slab_Å": {"Al1–Rh(s)": [2.66], "Al1–Al(s)": [2.8, 3.0], "N6–Al(s)": [1.96], "N15–Al(s)": [1.9]}, "own_bonds_Å": {"Al1–N6": 1.96, "C2–N6": 1.48, "N6–C7": 1.49, "C11–N15": 1.48, "N15–C16": 1.48, "Al1–N24": 1.84, "C20–N24": 1.44, "N24–C25": 1.45}, "bader_charge_e": 0.34, "bader_charges_e": {"Al1": 2.25, "C2": 0.29, "N6": -1.5, "C7": 0.29, "C11": 0.31, "N15": -1.38, "C16": 0.3, "C20": 0.35, "N24": -1.27, "C25": 0.34}, "work_function_eV": {"the_layer_alone": 6.67, "with_it": 5.43}, "moment_of_the_cell_μB": 0.4, "wavenumbers_cm-1": "37i 77 109 110 119 132 150 161 165 171 205 211 223 228 239 246 260 273 285 293 310 324 332 364 380 404 490 514 518 583 885 892 959 1009 1018 1036 1049 1064 1083 1084 1088 1094 1109 1147 1165 1201 1214 1226 1384 1385 1398 1404 1407 1412 1416 1421 1426 1429 1434 1443 1448 1452 1458 1461 1468 1473 2851 2858 2876 2893 2913 2928 2938 2954 2956 2991 2995 2998 3006 3014 3061 3064 3090 3098", "to_the_nearest_spectators_Å": ["Al1–F(l) 1.97", "H18–F(l) 2.04", "H26–F(l) 2.22"], "structure_Å": "Al1 0.00 0.00 1.01; C2 -2.04 -2.01 1.99; H3 -2.21 -1.51 2.96; H4 -2.22 -3.08 2.12; H5 -2.77 -1.63 1.26; N6 -0.65 -1.78 1.51; C7 0.27 -2.53 2.42; H8 0.10 -2.21 3.46; H9 0.08 -3.61 2.34; H10 1.32 -2.33 2.15; C11 -3.19 1.01 2.21; H12 -3.95 1.81 2.20; H13 -3.70 0.07 2.00; H14 -2.78 0.97 3.23; N15 -2.13 1.32 1.24; C16 -1.62 2.66 1.62; H17 -1.28 2.65 2.67; H18 -0.78 2.98 1.00; H19 -2.42 3.41 1.54; C20 0.11 0.66 3.81; H21 -0.71 -0.07 3.79; H22 0.90 0.28 4.49; H23 -0.27 1.60 4.26; N24 0.65 0.89 2.49; C25 1.66 1.92 2.47; H26 2.08 2.06 1.47; H27 1.25 2.89 2.82; H28 2.50 1.66 3.14; Al(s) -2.36 0.94 -0.60; Al(s) -0.60 -2.37 -0.36; Rh(s) -0.29 -0.01 -1.63; F(l) 1.78 -0.69 0.50; F(l) 0.67 3.61 -0.29; F(l) 3.82 1.12 0.46"}}, "notes": ["Al(N(CH3)2)3* is bound differently on the clean face (Al to 2 Al and 1 Rh; N to 1 Al (×2)), so the two faces' values are of unlike states."], "doubts": ["Some of these results are doubtful; see the notes after them."], "notes_on_the_results": {"doubts": ["Al(N(CH3)2)3*, with the layer, moves an atom of the slab by about 2.29 Å, so it doesn't simply lie on the face as that was cut.", "In rev-vdW-DF2 1 of 5 starts of Al(N(CH3)2)3* didn't stay as they were. The lowest of those moved an atom of the surface by 2.8 Å, 0.19 eV above the given state.", "The top, with the layer, moves an atom of the slab by about 2.36 Å, so it doesn't simply lie on the face as that was cut."]}, "run_times": ["a search for a fragment's layers with the learned potential PET-MAD (148 atoms): 5,250 s on 16 vCPUs (AMD EPYC).", "anneals by molecular dynamics, and relaxations with a learned potential, and not DFT (134 atoms): 116 s on one shared H100.", "relaxations with a learned potential, and not DFT (134 atoms): 2 s on one shared H100.", "rev-vdW-DF2 relaxation of a slab in our DFT code, 8 runs (134 atoms): 192 to 478 s each on 16 vCPUs (AMD EPYC, Intel Xeon).", "rev-vdW-DF2 single point on a slab in our DFT code, with a search for lower electronic states, 6 runs (134 to 162 atoms): 42 to 585 s each on 16 vCPUs (AMD EPYC, Intel Xeon).", "a search for a fragment's poses with the learned potential PET-MAD (140 atoms): 3,825 s on 16 vCPUs (AMD EPYC).", "a search for a step's saddles with the learned potential PET-MAD, 2 runs (140 to 162 atoms): 1,066 to 3,386 s each on 16 vCPUs (AMD EPYC, Intel Xeon).", "a search for a fragment's poses among spectators with the learned potential PET-MAD (162 atoms): 2,039 s on 16 vCPUs (AMD EPYC).", "rev-vdW-DF2 search for a saddle and its ends in our DFT code, with the learned potential PET-MAD choosing the steps (162 atoms): 2,001 s on 16 vCPUs (AMD EPYC).", "r²SCAN+rVV10 single point on a slab in our DFT code, with a search for lower electronic states, 3 runs (134 to 162 atoms): 210 to 905 s each on 16 vCPUs (AMD EPYC, Intel Xeon).", "optB88-vdW single point on a slab in our DFT code, with a search for lower electronic states, 3 runs (134 to 162 atoms): 46 to 303 s each on 16 vCPUs (AMD EPYC, Intel Xeon).", "RPBE single point on a slab in our DFT code, with a search for lower electronic states, 3 runs (134 to 162 atoms): 36 to 296 s each on 16 vCPUs (AMD EPYC, Intel Xeon).", "rev-vdW-DF2 force constants of an adsorbate by finite differences in our DFT code, 5 runs (162 atoms): 781 to 4,842 s each on 16 vCPUs (AMD EPYC, Intel Xeon)."]}